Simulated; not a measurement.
{"formula": "Ca4MgAu", "space_group": "F-43m", "property": "vacancy", "of": {"defect": "Ca vacancy", "site": ["Ca", "24f", 0.3094, 0, 0], "charge": 0}, "method": {"name": "r²SCAN supercell, relaxed in a fixed cell", "program": "dft", "known_error": "In 25 pure metals the vacancy's energy was 0.3 eV from the measured one on average and up to 1.1 eV off; no alloy or metallic compound was checked, and of magnetic compounds only two oxides, whose O vacancies were 0.3 and 0.9 eV too high."}, "notes": ["It is in a supercell of 48 atoms that repeats every 10.3 Å.", "Its cell was run without spin, so no moment was looked for.", "In the compound the chemical potential of Ca is at most its element's, and wherever it is lower, the vacancy costs less by as much.", "An element's sites are numbered in the order in which the structure lists them.", "The values leave out spin–orbit coupling."], "structure": {"cell": {"a": 14.633}, "sites": [["Ca", "16e", 0.0969, 0.0969, 0.0969], ["Ca", "24f", 0.3094, 0, 0], ["Ca", "24g", 0.5556, 0.25, 0.25], ["Mg", "16e", 0.3273, 0.3273, 0.3273], ["Au", "16e", 0.8902, 0.8902, 0.8902]], "relaxed_in": "r²SCAN", "starting_structure": "a calculated one from the Materials Cloud three-dimensional crystals database, as copied in the data set Massive Atomic Diversity"}, "values": {"formation_energy_with_its_atom_put_in_its_element_eV": 1.14, "the_same_with_no_atom_moved_eV": 1.3, "element_as": "fcc Ca (space group Fm-3m)", "change_of_net_moment_muB": null}, "ground_state": {"method": "r²SCAN", "program": "dft", "energy_above_hull_meV_per_atom": 0, "magnetic_order": "none"}, "notes_on_the_results": {"notes": ["Of the sites that DFT relaxed, the cheapest is Ca2.", "Relaxing moves the nearest atoms: 2 Mg by 0.02 Å outwards; 10 Ca by between 0.15 Å inwards and 0.08 Å outwards; 2 Au by 0.20 Å outwards.", "One Ca lies 10.3 Å away, about as far as the supercell reaches, yet its bond to one Au, which is 8.6 Å from the defect, goes from 3.70 to 3.59 Å. So the distortion may be that of the defect and its copies together, and a lone one's may differ. A learned potential (PET-OMat) gave DFT its first guesses, and found no other low minimum by pushing the atoms around this vacancy. Also relaxed: Ca1, 0.53 eV higher (its largest move is Ca's 0.63 Å and its shortest new contact is Au–Ca at 3.20 Å); Ca3, 0.59 eV higher (its largest move is Ca's 0.14 Å). That comparison is only on the relaxation's coarser k-points."]}, "run_times": {"this_property": ["The learned potential PET-OMat, relaxations of a supercell with a vacancy (47 atoms, 3 defect positions): 46 s on 16 vCPUs (Intel Xeon).", "r²SCAN relaxation in a fixed cell, 5 runs (16 k-points): from 54 s (47 atoms, 4 steps) to 2.1 min (47 atoms, 5 steps) on 16 vCPUs (Intel Xeon), summing to 6.2 min.", "r²SCAN single point, 2 runs (24 atoms): 16 s (32 k-points) and 61 s (6×6×6 k-mesh) on 4 vCPUs.", "r²SCAN single point, 4 runs (47 atoms): from 27 s (16 k-points) to 2.8 min (108 k-points) on 16 vCPUs (Intel Xeon), summing to 4.8 min.", "Together these used 3.2 vCPU-hours.", "Its runs, timed or not, include those on the perfect crystal, but not any shared ones behind its element's energy."]}}